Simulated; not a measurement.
{"formula": "MoRh2Ir", "space_group": "Amm2", "property": "relaxed structure and formation energy", "method": {"name": "r²SCAN", "program": "dft", "known_error": "On alloys and other crystals with few anions or none in our tests, it missed measured formation enthalpies by 0.05 eV per atom and volumes by 1.5% on average. Its competing phases and elements may have used any of our builds. Put on one zero, their energies agreed within 0.13 meV per atom in nine of ten, but about one magnetic run in fifty ended in another state."}, "notes": ["A learned potential took the relaxation's first steps, and DFT finished it. No distortion of lower symmetry was looked for, except any that an order of spins or orbitals brings, so the crystal may be unstable against one.", "The values with spin–orbit coupling rest on a further run, with no atom moved. All the others leave it out.", "The hull is built from a list of measured and predicted phases of these elements, in the same method. Most of those were relaxed by a learned potential and then loosely by DFT, which in a few left the potential's cell as it was.", "In our tests the cohesive energies of 22 transition metals missed by 0.4 eV per atom on average, and a compound carries its elements' errors in proportion.", "The states at the Fermi level are averaged over about 0.1 eV.", "A label such as Mo1 counts that element's sites, in the structure's order.", "The formation energy is relative to bcc Mo, fcc Rh and fcc Ir."], "structure": {"cell": {"a": 4.356, "b": 5.48, "c": 9.468}, "sites": [["Mo", "2a", 0, 0, 0], ["Mo", "2b", 0.5, 0, 0.3318], ["Rh", "2a", 0, 0, 0.5002], ["Rh", "2b", 0.5, 0, 0.8325], ["Rh", "4d", 0, 0.2499, 0.2506], ["Ir", "4e", 0.5, 0.2485, 0.5828]], "relaxed_in": "r²SCAN", "before_relaxation": {"source": "a calculated one from the Open Quantum Materials Database", "space_group": "Amm2", "cell": {"a": 4.381, "b": 5.518, "c": 9.541}, "sites": [["Mo", "2a", 0, 0, 0], ["Mo", "2b", 0.5, 0, 0.3317], ["Rh", "2a", 0, 0, 0.4999], ["Rh", "2b", 0.5, 0, 0.8322], ["Rh", "4d", 0, 0.2497, 0.2502], ["Ir", "4e", 0.5, 0.2486, 0.5827]]}}, "values": {"formation_energy_eV_per_atom": -0.304, "energy_above_hull_meV_per_atom": 0, "cohesive_energy_eV_per_atom": 6.21, "band_gap_eV": 0.0, "states_at_fermi_level_per_eV_per_atom": 0.73, "unenhanced_sommerfeld_coefficient_mJ_per_K2_per_mol_of_atoms": 1.73, "density_g_per_cm3": 14.52, "volume_Å3_per_atom": 14.13, "magnetic_order": "none", "formation_energy_with_spin_orbit_eV_per_atom": -0.304, "band_gap_with_spin_orbit_eV": 0.0, "states_at_fermi_level_with_spin_orbit_per_eV_per_atom": 0.74, "dimensions_of_bonding": 3, "is_polar": true, "nearest_neighbours_Å": {"Mo–Ir": 2.69, "Mo–Rh": 2.69, "Rh–Ir": 2.69, "Rh–Rh": 2.69}, "neighbours": {"Mo1": "4 Ir at 2.69 Å and 8 Rh (2 at 2.69, 2 at 2.73 and 4 at 2.74 Å) [anticuboctahedron]", "Mo2": "8 Rh (4 at 2.69, 2 at 2.70 and 2 at 2.74 Å) and 4 Ir (2 at 2.73 and 2 at 2.74 Å) [anticuboctahedron]", "Rh1": "4 Ir at 2.69 Å, 4 Mo (2 at 2.70 and 2 at 2.74 Å) and 4 Rh (2 at 2.73 and 2 at 2.74 Å) [anticuboctahedron]", "Rh2": "4 Rh at 2.69 Å, 4 Mo (2 at 2.69 and 2 at 2.74 Å) and 4 Ir (2 at 2.73 and 2 at 2.74 Å) [anticuboctahedron]", "Rh3": "4 Mo (2 at 2.69, 1 at 2.73 and 1 at 2.74 Å), 6 Rh (2 at 2.69, 1 at 2.73 and 3 at 2.74 Å) and 2 Ir at 2.70 Å [anticuboctahedron]", "Ir": "6 Rh at 2.69 to 2.74 Å, 4 Mo (2 at 2.69, 1 at 2.73 and 1 at 2.74 Å) and 2 Ir at 2.72 and 2.76 Å [anticuboctahedron]"}, "shortest_distances_of_other_pairs_Å": {"Mo–Mo": 3.82}, "lowest_mixture_of_other_formulas": [{"formula": "Mo2Rh3Ir3", "space_group": "Amm2", "share_of_atoms": 0.5, "formation_energy_eV_per_atom": -0.323, "structure_is_from": "OQMD"}, {"formula": "Mo2Rh5Ir", "space_group": "Amm2", "share_of_atoms": 0.5, "formation_energy_eV_per_atom": -0.284, "structure_is_from": "OQMD"}], "energy_above_that_mixture_meV_per_atom": 0}, "notes_on_the_results": {"notes": ["Another structure of this formula, one from OQMD in space group Ama2, lies 1 meV per atom below the crystal, which counts as a tie, and has nearly the same volume.", "No lower state came from starting with parallel or opposed spins."]}, "run_times": {"relaxation_and_ground_state": ["The learned potential PET-MAD, first guess at the structure, which DFT may not use (8 atoms): 9 s on 4 vCPUs (AMD EPYC).", "r²SCAN single point, 11 runs (8 atoms): from 16 s (288 k-points, light settings) to 41 s (864 k-points) on 4 vCPUs (AMD EPYC), summing to 4.8 min.", "r²SCAN single point (16 atoms, 144 k-points, spin-polarised, light settings): 15 s on 16 vCPUs (AMD EPYC).", "r²SCAN relaxation, 2 runs (8 atoms): 11 s (320 k-points, 5 steps) and 15 s (864 k-points, 4 steps) on 16 vCPUs (AMD EPYC).", "r²SCAN single point with band energies (8 atoms, 441 k-points, bands at 317 k-points): 16 s on 16 vCPUs (AMD EPYC).", "r²SCAN single point with density of states (8 atoms, 189 k-points, 1,512-point k-mesh for the density of states): 30 s on 4 vCPUs (AMD EPYC).", "r²SCAN+SOC single point with density of states (8 atoms, 189 k-points, 1,512-point k-mesh for the density of states): 36 s on 16 vCPUs (AMD EPYC).", "Together these used 47 vCPU-minutes."]}}